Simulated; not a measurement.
{"formula": "Ba3Ge2Si", "space_group": "Pnma", "property": "band gap", "method": {"name": "HSE06, without phonons or spin–orbit coupling", "program": "dft", "known_error": "In our tests HSE06 closed several narrow gaps, of up to 0.3 eV, and an optical one of 0.75 eV. A zero can also be false where the real crystal has a lower symmetry."}, "structure": {"cell": {"a": 13.24, "b": 4.534, "c": 13.43}, "sites": [["Ba", "4c", 0.0871, 0.25, 0.116], ["Ba", "4c", 0.1868, 0.25, 0.7969], ["Ba", "4c", 0.392, 0.25, 0.0517], ["Ge", "4c", 0.2857, 0.25, 0.4813], ["Ge", "4c", 0.4468, 0.25, 0.815], ["Si", "4c", 0.1488, 0.25, 0.3565]], "relaxed_in": "r²SCAN", "starting_structure": "a calculated one from the Alexandria database"}, "values": {"band_gap_eV": 0.0}, "ground_state": {"method": "r²SCAN", "program": "dft", "energy_above_hull_meV_per_atom": 73, "band_gap_eV": 0.0, "magnetic_order": "none"}, "run_times": {"this_property": ["HSE06 single point with band energies (24 atoms, 6 k-points, bands at 8 k-points): 40 s on 32 vCPUs (Intel Xeon)."]}}